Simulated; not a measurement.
{"formula": "Ti6ZnSe2", "space_group": "P-62m", "property": "Bader charges", "method": {"name": "r²SCAN, with Bader's analysis of the density", "program": "our DFT code", "known_error": "In our tests on over 100 crystals, our DFT code's and VASP's mean charges of an element differed by 0.01 e in the median, and by about 0.3 e at most, in perchlorates, where our DFT code's match a calculation with all the electrons."}, "notes": ["Sites are numbered by element in the order of the structure's list, and are given only where an element's atoms differ by 0.05 e or more.", "A Bader charge is not an oxidation state: in a salt it's usually smaller, and in an alloy it also counts how the atoms share the space.", "Our own script averages the atoms' charges, and gives any maximum of the density on a bond between two like atoms of a non-metal or metalloid to those atoms.", "Electrons between the atoms, as in an electride, count as an atom's unless the density has a maximum there."], "structure": {"cell": {"a": 6.816, "c": 3.585}, "sites": [["Ti", "3f", 0.4135, 0, 0], ["Ti", "3g", 0.7485, 0, 0.5], ["Zn", "1a", 0, 0, 0], ["Se", "2d", "1/3", "2/3", 0.5]], "relaxed_in": "r²SCAN", "starting_structure": "a calculated one from the Alexandria database"}, "values": {"mean_charges_e": {"Ti": 0.89, "Zn": -1.88, "Se": -1.74}, "charges_of_unlike_sites_e": {"Ti1": 0.86, "Ti2": 0.93}, "mean_basin_volumes_Å3": {"Ti": 12.9, "Zn": 20.1, "Se": 23.3}}, "ground_state": {"method": "r²SCAN", "program": "our DFT code", "energy_above_hull_meV_per_atom": 43, "magnetic_order": "none"}, "run_times": {"this_property": ["Our DFT code, r²SCAN single point with Bader charges (9 atoms, 896 k-points): 46 s on 4 vCPUs (AMD EPYC)."]}}